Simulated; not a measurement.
{"property": "how strain changes a hop's barrier", "host": "β-Ga2O3", "formula": "Ga2O3", "defect": "S on a site of O paired with a vacancy of O", "symbol": "S_O–v_O", "method": "Plane-wave PAW DFT, in a supercell of 170 sites with one k-point away from Γ, Gaussian smearing of 0.01 eV and no symmetry, at 0 K and without vibrations, dispersion or spin–orbit coupling. The starts are the lowest form and the highest saddle of the lowest path for long-range travel that a search with elastic bands had found in r²SCAN, without strain and with an older build. That path keeps the vacancy within 4.5 Å of the guest. r²SCAN relaxed the atoms to 0.005 eV/Å without strain, and to 0.01 at each strain of the series. The saddle, to twice those forces, came from a minimum-mode search that tested its curvature and order once but not its ends, and was mostly followed by relaxations across that mode and our own Newton steps along it. HSE06, PBEsol and DD-r²SCAN each moved the atoms again, without strain. Each method has its own lattice and elastic constants, and its cutoff's middle is 570 eV in r²SCAN, 510 eV in HSE06, 510 eV in PBEsol and 570 eV in DD-r²SCAN. DD-r²SCAN is a dielectric-dependent global hybrid on r²SCAN, whose 26.5% of exact exchange is the inverse of r²SCAN's optical permittivity. Each relaxed cell was searched for lower electronic states. A strained one starts from the unstrained structure and magnetic order, so another form may come lower under strain. Dipoles come from the stress less the perfect supercell's, averaged over the defect's own symmetry.", "known_error": "This kind missed its check against measurements. The main methods missed five measured migration volumes, all small, by 93% of their mean size on average. Only one was in a host with a gap, germanium, where r²SCAN has the right sign but over twice the size. No saddle's anisotropy was checked. A migration volume can depend on the supercell's size, mostly in oxides and Ge. In r²SCAN a larger supercell changed 13 of 77 migration volumes by over 10% and 0.5 Å³, with a median of 19% among those. Ten of them were among the 32 in oxides, and two among the five in Ge.", "definitions": "Strain and stress are positive in tension. The conventional cell's a lies along x and its b in the plane of x and y, and tensors are listed as xx, yy, zz, yz, xz and xy. The elastic dipole is minus the formation energy's slope in the strain, with the atoms' chemical potentials fixed. The relaxation volume is that energy's slope in the pressure, where 1 Å³ is 6.24 meV/GPa. It's the crystal's change of volume at a fixed number of sites. An atom's listed neighbours are only its nearest, and may leave out bonds that are over about a tenth longer. So these volumes and the series leave out the new site that a vacancy's atom may take elsewhere, which its formation volume and enthalpy would include. The barrier is the saddle's energy over the lowest form's, which needn't lie beside it, and leaves out the defect's formation. The migration dipole is the saddle's less the mean over the lowest form's orientations, and a positive migration volume means that pressure raises the barrier. Under biaxial strain the crystal is a film on the named plane with a free face, and under uniaxial stress a bar along the named direction with free sides, both by linear elasticity.", "notes": ["Another form lay within 0.15 eV of the lowest, and could fall below it under strain.", "This charge needn't be the stable one at a given Fermi level.", "The series changes the barrier by more than the margin at which the search met another saddle on this path and another path's top. No such rival was strained, so at the larger strains this needn't be the barrier to travel.", "Without strain, one such path runs only along one line, or any equivalent one, and the search found none as low that spreads further.", "In r²SCAN the program doubted the state or energy of the saddle (replaced_spins).", "PBEsol has no value for the saddle, since its spin was shared out differently.", "DD-r²SCAN has no value for the saddle, since its spin was shared out differently."], "host_crystal": {"space_group": "C2/m", "a_b_c_Å": {"r²SCAN": [12.256, 3.04, 5.809], "HSE06": [12.279, 3.042, 5.808], "PBEsol": [12.279, 3.047, 5.81], "DD-r²SCAN": [12.163, 3.017, 5.77]}, "β_in_r²SCAN_degrees": 103.8, "volume_per_atom_Å3": {"r²SCAN": 10.51, "HSE06": 10.53, "PBEsol": 10.56, "DD-r²SCAN": 10.28}, "bulk_modulus_GPa": {"r²SCAN": 181, "HSE06": 181, "PBEsol": 168, "DD-r²SCAN": 197}, "elastic_constants_in_r²SCAN_GPa": {"C11": 243, "C12": 126, "C13": 138, "C15": -20, "C22": 355, "C23": 84, "C25": 13, "C33": 355, "C35": 9, "C44": 55, "C46": 19, "C55": 74, "C66": 99}, "band_gap_eV": {"r²SCAN": 3.02, "HSE06": 4.19, "PBEsol": 2.23, "DD-r²SCAN": 5.74}, "gap_under_pressure_meV_per_GPa": {"r²SCAN": 45.0, "HSE06": 46.3, "PBEsol": 45.6, "DD-r²SCAN": 44.7}}, "lowest_form": {"charge": 0, "net_spin_μB": 0, "structure_in_r²SCAN": {"point_group_within_0.1_Å": "1", "in_words": "One S has 3 Ga at 2.23 to 2.27 Å, and lies 0.41 Å from a site of O, which in the perfect crystal has 3 neighbours at a mean 1.91 Å. A site of O, which in the perfect crystal has 3 neighbours at a mean 1.87 Å, is empty, with 1 Ga at 1.45 Å, 1 Ga at 1.61 Å and 1 Ga at 2.08 Å from its middle. The host's other largest moves are Ga by 0.47 Å.", "nearest_atoms_Å": ["S 0.93 -0.77 0.96", "Ga -0.13 -0.45 -0.98", "Ga -0.01 2.07 -0.70", "Ga -2.97 0.77 -1.34", "Ga 0.14 -2.38 2.36", "Ga 0.18 0.86 2.35"]}, "Bader_charges_and_volumes_in_r²SCAN": "S -1.00 e and 19.9 Å³; the perfect host's Ga +1.99 e and 7.7 Å³; the perfect host's O -1.33 e and 12.4 Å³", "elastic_dipole_eV": {"r²SCAN": [7.6, 1.6, 14.7, -0.4, 0.3, 0.4], "HSE06": [7.7, 1.3, 14.7, -0.4, 0.4, 0.3], "PBEsol": [6.6, 1.0, 13.0, -0.3, 0.2, 0.3], "DD-r²SCAN": [8.1, 1.9, 15.8, -0.5, 0.4, 0.3]}, "relaxation_volume_Å3": {"r²SCAN": 6.9, "HSE06": 6.9, "PBEsol": 6.4, "DD-r²SCAN": 6.8}}, "saddle": {"charge": 0, "net_spin_μB": 0, "structure_in_r²SCAN": {"point_group_within_0.1_Å": "1", "in_words": "One S has 3 Ga at 2.20 to 2.29 Å, and lies 0.43 Å from a site of O, which in the perfect crystal has 3 neighbours at a mean 1.91 Å. One O lies between the sites, with 2 Ga at 1.85 to 1.90 Å and 1 Ga at 2.16 Å. A site of O, which in the perfect crystal has 3 neighbours at a mean 1.87 Å, is empty, with 2 Ga at 1.71 to 1.72 Å and 1 Ga at 2.06 Å from its middle. A site of O, which in the perfect crystal has 4 neighbours at a mean 2.01 Å, is empty, with 1 Ga at 1.72 Å and 3 Ga at 2.15 to 2.27 Å from its middle. The largest moments, in μB, are -0.16 on Ga and 0.13 on Ga.", "nearest_atoms_Å": ["O -0.79 -0.31 0.45", "S 1.47 0.64 -1.34", "Ga -2.10 0.52 -0.64", "Ga -0.75 0.49 2.45", "Ga -2.20 -2.30 -0.70", "Ga 0.80 -1.12 -0.03", "Ga 2.53 0.61 2.10", "Ga 0.48 0.60 -3.30", "Ga 0.64 2.35 -0.13"]}, "Bader_charges_and_volumes_in_r²SCAN": "S -0.99 e and 20.1 Å³; O -1.26 e and 12.2 Å³", "elastic_dipole_eV": {"r²SCAN": [12.7, 14.7, 16.6, -3.6, -1.5, 0.5], "HSE06": [12.7, 15.1, 16.7, -3.6, -1.4, 0.8]}, "relaxation_volume_Å3": {"r²SCAN": 12.6, "HSE06": 12.8}}, "hop": {"largest_moves_between_its_ends": "O by (1.8, 1.5, 1.8) Å", "barrier_eV": {"r²SCAN": 3.37, "HSE06": 3.52}, "migration_dipole_eV": {"r²SCAN": [5.1, 13.1, 2.0, -3.6, -1.8, 0.5], "HSE06": [5.0, 13.8, 2.0, -3.6, -1.8, 0.8]}, "migration_volume_Å3": {"r²SCAN": 5.7, "HSE06": 5.9}, "slopes_of_the_barrier": {"meV_per_%_of_biaxial_strain": {"(0 0 1)": {"r²SCAN": -166, "HSE06": -173}}, "meV_per_%_of_strain_under_uniaxial_stress": {"[1 0 0]": {"r²SCAN": 1, "HSE06": 4}}}, "classical_rates_with_an_assumed_prefactor_of_1e13_per_s": {"at_400_°C": {"log10_of_hops_per_s": {"r²SCAN": -12.2, "HSE06": -13.4}, "factor_at_1_GPa_of_pressure": {"r²SCAN": 0.54, "HSE06": 0.53}, "range_of_the_methods_in_decades": 1.1}, "at_1000_°C": {"log10_of_hops_per_s": {"r²SCAN": -0.3, "HSE06": -0.9}, "factor_at_1_GPa_of_pressure": {"r²SCAN": 0.72, "HSE06": 0.72}, "range_of_the_methods_in_decades": 0.6}}}, "agreement_of_the_methods": "Each of the defect's volumes and slopes has 2 to 4 methods. Of the 4 that aren't close to zero, they agree on every sign, and their range is a median 3% of the largest size.", "series_in_r²SCAN": {"hydrostatic_pressure": {"volume_change_%": [-1.5, 0.0, 1.5], "pressure_GPa": [2.8, 0.0, -2.63], "lowest_form": {"change_in_formation_energy_meV": [115, 0, -120], "mean_distance_from_S_to_its_3_nearest_Ga_Å": [2.249, 2.256, 2.264], "mean_distance_from_an_empty_site_of_O_to_its_neighbours_Å": [1.695, 1.716, 1.737]}, "saddle": {"change_in_formation_energy_meV": [208, 0, -221], "mean_distance_from_S_to_its_3_nearest_Ga_Å": [2.239, 2.249, 2.259], "mean_distance_from_an_empty_site_of_O_to_its_neighbours_less_any_that_has_left_its_site_Å": [1.938, 1.957, 1.978]}, "barrier_eV": [3.464, 3.37, 3.269]}, "biaxial_strain_on_(0 0 1)": {"strain_%": [-2.0, -1.0, 0.0, 1.0, 2.0], "stress_GPa": [-6.97, -3.54, 0.0, 3.55, 7.05], "volume_change_per_unit_strain": 1.37, "lowest_form": {"change_in_formation_energy_meV": [-9, -3, 0, -6, -25], "mean_distance_from_S_to_its_3_nearest_Ga_Å": [2.257, 2.256, 2.256, 2.257, 2.258], "mean_distance_from_an_empty_site_of_O_to_its_neighbours_Å": [1.668, 1.691, 1.716, 1.742, 1.769]}, "saddle": {"change_in_formation_energy_meV": [292, 154, 0, -184, -410], "mean_distance_from_S_to_its_3_nearest_Ga_Å": [2.242, 2.245, 2.249, 2.254, 2.26], "mean_distance_from_an_empty_site_of_O_to_its_neighbours_less_any_that_has_left_its_site_Å": [1.913, 1.934, 1.957, 1.983, 2.014]}, "barrier_eV": [3.671, 3.527, 3.37, 3.192, 2.985]}, "uniaxial_stress_along_[1 0 0]": {"strain_%": [-1.0, 0.0, 1.0], "stress_GPa": [-1.54, 0.0, 1.56], "volume_change_per_unit_strain": 0.38, "lowest_form": {"change_in_formation_energy_meV": [21, 0, -28], "mean_distance_from_S_to_its_3_nearest_Ga_Å": [2.259, 2.256, 2.253], "mean_distance_from_an_empty_site_of_O_to_its_neighbours_Å": [1.7, 1.716, 1.732]}, "saddle": {"change_in_formation_energy_meV": [19, 0, -29], "mean_distance_from_S_to_its_3_nearest_Ga_Å": [2.252, 2.249, 2.246], "mean_distance_from_an_empty_site_of_O_to_its_neighbours_less_any_that_has_left_its_site_Å": [1.949, 1.957, 1.966]}, "barrier_eV": [3.368, 3.37, 3.369]}}, "run_times": ["r²SCAN relaxation and search for lower states of the perfect supercell, in the DFT code (170 atoms): 139 s on 8 vCPUs (AMD EPYC).", "r²SCAN relaxation and search for lower states, in the DFT code (169 atoms): 317 s on 8 vCPUs (Intel Xeon).", "r²SCAN relaxations and searches for lower states under strain of the perfect supercell, in the DFT code, 3 runs (170 atoms): 254 to 506 s each on 8 vCPUs (AMD EPYC).", "r²SCAN relaxations and searches for lower states under strain, in the DFT code (169 atoms): 1,041 s on 8 vCPUs (AMD EPYC).", "r²SCAN saddle search and search for lower states, in the DFT code (169 atoms): 8,052 s on 8 vCPUs (Intel Xeon).", "r²SCAN saddle searches and searches for lower states under strain, in the DFT code (169 atoms): 15,556 s on 8 vCPUs (Intel Xeon).", "HSE06 relaxation and search for lower states of the perfect supercell, in the DFT code (170 atoms): 29 s on one H200.", "HSE06 relaxation and search for lower states, in the DFT code (169 atoms): 34 s on one H100.", "HSE06 saddle search and search for lower states, in the DFT code (169 atoms): 72 s on one H100.", "PBEsol relaxation and search for lower states of the perfect supercell, in the DFT code (170 atoms): 99 s on 8 vCPUs (AMD EPYC).", "PBEsol relaxation and search for lower states, in the DFT code (169 atoms): 583 s on 8 vCPUs (Intel Xeon).", "PBEsol saddle search and search for lower states, in the DFT code (169 atoms): 240 s on 8 vCPUs (AMD EPYC 9755).", "DD-r²SCAN relaxation and search for lower states of the perfect supercell, in the DFT code (170 atoms): 42 s on one H200.", "DD-r²SCAN relaxation and search for lower states, in the DFT code (169 atoms): 43 s on one H100.", "DD-r²SCAN saddle search and search for lower states, in the DFT code (169 atoms): 215 s on one H100."]}